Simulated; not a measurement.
{"material": "amorphous Al₀.₆Zr₀.₄O₁.₀₃N₀.₄₄ on GaN", "family": "amorphous insulators on GaN and silicon carbide", "design": {"channel": "GaN", "host": "Al", "guest": "Zr", "share": 0.4, "nitrogen": 0.3}, "what": "one periodic stack of amorphous Al₀.₆Zr₀.₄O₁.₀₃N₀.₄₄ and GaN(0001), with two interfaces", "formula": "Al30Ga120Zr20H18N144O58", "method": "Quenched from the melt with the learned potential PET-MAD, and partly relaxed in r²SCAN with the channel's inner planes held. The barriers use this stack's line-up, HSE06 edges for the channel, and dielectric-dependent PBE0 edges for the vibrating glass. The channel is two mirrored halves, whose backs are capped with hydrogen and face each other across a gap.", "check_against_measurements": {"summary": "Barriers for holes were compared with 18 photoemission values from three groups, mostly of simple oxides on GaN. A change of insulator within one group's values was 0.63 eV off, against 1.03 eV for predicting no change, but among the metal oxides alone it was hardly better than predicting no change. Barriers for electrons failed the same check (1.6 eV off, no better than no change), and oxynitrides, the interface's own dipole and the other properties are unchecked.", "properties": {"barrier for holes": {"bar": "missed, with an error in a change of 0.63 eV, where 0.5 was allowed and predicting no change gives 1.03", "least_change_taken_as_resolved": "0.65 eV"}}, "failed": {"barrier for electrons": "an error in a change of 1.63 eV, against a bar of 0.50 and 1.60 for predicting no change"}}, "known_limit": "Against 12 measured cases on GaN and SiC, ten of this method's conduction edges were within about 0.8 eV, as often high as low. MgO's was about 3 eV too low, and that of an oxide of Al and Ti 1.5 eV too high. So a change in the barrier for electrons between insulators was no better than predicting none.", "caveats": ["By our own rule, a cell is partly crystallised if its cations' strongest Bragg peak is over half a perfect crystal's. Glassy ones have 0.15 to 0.4 of it, and some lie between.", "The hybrid's gaps of these glasses can miss those of real films by about 2 eV either way. Silica's is 9.9 eV against a measured 8.9 (Afanas'ev and Stesmans, 2000), and MgO's barriers on GaN are 2.3 eV for holes and 0.1 for electrons, against a measured 1.2 and 2.8 (Supardan and colleagues, 2019)."], "against_photoemission": "This very pair wasn't compared. In the check's Al₂O₃ on GaN, the insulator's conduction edge over the channel's valence edge is 0.13 eV above the median of 3 series of measurements (whose values span 0.8 eV), and the barrier for holes is within 0.1 eV of the median of 2 series of measurements (whose values span 0.8 eV). In the check's Al₀.₆₄Ti₀.₃₆O₁.₆₈ on GaN, the insulator's conduction edge over the channel's valence edge is 1.55 eV above one group's measured value, and the barrier for holes is 0.66 eV above one group's measured value. Nitrogen moves the valence edge, and this design may miss by another amount.", "quench_ps": 13.8, "partly_crystallised": false, "strongest_bragg_peak_of_the_cations": 0.297, "barriers_ev": {"electrons": 1.397, "holes": 0.323}, "r2scan_gap_at_one_k_point_ev": 1.759, "largest_force_left_ev_angstrom": 0.111, "structure_from_learned_potential": {"lattice_angstrom": [[9.567, 5.524, 0.0], [-9.567, 5.524, 0.0], [0.0, 0.0, 46.579]], "sites_fractional": [["Ga", 0.9915, 0.4971, 0.6016], ["Ga", 0.1685, 0.8341, 0.6011], ["Ga", 0.0014, 0.0082, 0.6036], ["Ga", 0.1676, 0.3394, 0.603], ["Ga", 0.3308, 0.6642, 0.6012], ["Ga", 0.3341, 0.1639, 0.6015], ["Ga", 0.499, 0.4972, 0.6001], ["Ga", 0.6619, 0.8302, 0.6022], ["Ga", 0.4998, 0.9988, 0.6006], ["Ga", 0.6619, 0.333, 0.6024], ["Ga", 0.8347, 0.6724, 0.6027], ["Ga", 0.8283, 0.1677, 0.6052], ["N", 0.1605, 0.664, 0.589], ["N", 0.3319, 0.9954, 0.5874], ["N", 0.1677, 0.1717, 0.5892], ["N", 0.3307, 0.499, 0.5873], ["N", 0.498, 0.8308, 0.5872], ["N", 0.4986, 0.3301, 0.5872], ["N", 0.6688, 0.6677, 0.5879], ["N", 0.8309, 0.0021, 0.5897], ["N", 0.6658, 0.1683, 0.5889], ["N", 0.828, 0.5024, 0.5887], ["N", 0.0037, 0.8399, 0.5894], ["N", 0.9961, 0.3327, 0.5894], ["Ga", 0.166, 0.6663, 0.5465], ["Ga", 0.3333, 0.9994, 0.5459], ["Ga", 0.1667, 0.1676, 0.547], ["Ga", 0.3325, 0.4994, 0.5461], ["Ga", 0.5002, 0.8329, 0.5461], ["Ga", 0.5002, 0.3328, 0.546], ["Ga", 0.6673, 0.6672, 0.5463], ["Ga", 0.8329, 0.0006, 0.5474], ["Ga", 0.6673, 0.1672, 0.5468], ["Ga", 0.8321, 0.5004, 0.5466], ["Ga", 0.0004, 0.8346, 0.5468], ["Ga", 0.9993, 0.3325, 0.5471], ["N", 0.0, 0.5, 0.5329], ["N", 0.1667, 0.8333, 0.5329], ["N", 0.0, 0.0, 0.5329], ["N", 0.1667, 0.3333, 0.5329], ["N", 0.3333, 0.6667, 0.5329], ["N", 0.3333, 0.1667, 0.5329], ["N", 0.5, 0.5, 0.5329], ["N", 0.6667, 0.8333, 0.5329], ["N", 0.5, 0.0, 0.5329], ["N", 0.6667, 0.3333, 0.5329], ["N", 0.8333, 0.6667, 0.5329], ["N", 0.8333, 0.1667, 0.5329], ["Ga", 0.0, 0.5, 0.4908], ["Ga", 0.1667, 0.8333, 0.4908], ["Ga", 0.0, 0.0, 0.4908], ["Ga", 0.1667, 0.3333, 0.4908], ["Ga", 0.3333, 0.6667, 0.4908], ["Ga", 0.3333, 0.1667, 0.4908], ["Ga", 0.5, 0.5, 0.4908], ["Ga", 0.6667, 0.8333, 0.4908], ["Ga", 0.5, 0.0, 0.4908], ["Ga", 0.6667, 0.3333, 0.4908], ["Ga", 0.8333, 0.6667, 0.4908], ["Ga", 0.8333, 0.1667, 0.4908], ["N", 0.1667, 0.6667, 0.4771], ["N", 0.3333, 1.0, 0.4771], ["N", 0.1667, 0.1667, 0.4771], ["N", 0.3333, 0.5, 0.4771], ["N", 0.5, 0.8333, 0.4771], ["N", 0.5, 0.3333, 0.4771], ["N", 0.6667, 0.6667, 0.4771], ["N", 0.8333, 1.0, 0.4771], ["N", 0.6667, 0.1667, 0.4771], ["N", 0.8333, 0.5, 0.4771], ["N", 0.0, 0.8333, 0.4771], ["N", 1.0, 0.3333, 0.4771], ["Ga", 0.1667, 0.6667, 0.4351], ["Ga", 0.3333, 1.0, 0.4351], ["Ga", 0.1667, 0.1667, 0.4351], ["Ga", 0.3333, 0.5, 0.4351], ["Ga", 0.5, 0.8333, 0.4351], ["Ga", 0.5, 0.3333, 0.4351], ["Ga", 0.6667, 0.6667, 0.4351], ["Ga", 0.8333, 1.0, 0.4351], ["Ga", 0.6667, 0.1667, 0.4351], ["Ga", 0.8333, 0.5, 0.4351], ["Ga", 0.0, 0.8333, 0.4351], ["Ga", 1.0, 0.3333, 0.4351], ["N", 0.0, 0.5, 0.4213], ["N", 0.1667, 0.8333, 0.4213], ["N", 0.0, 0.0, 0.4213], ["N", 0.1667, 0.3333, 0.4213], ["N", 0.3333, 0.6667, 0.4213], ["N", 0.3333, 0.1667, 0.4213], ["N", 0.5, 0.5, 0.4213], ["N", 0.6667, 0.8333, 0.4213], ["N", 0.5, 0.0, 0.4213], ["N", 0.6667, 0.3333, 0.4213], ["N", 0.8333, 0.6667, 0.4213], ["N", 0.8333, 0.1667, 0.4213], ["Ga", 0.0, 0.5, 0.3793], ["Ga", 0.1667, 0.8333, 0.3793], ["Ga", 0.0, 0.0, 0.3793], ["Ga", 0.1667, 0.3333, 0.3793], ["Ga", 0.3333, 0.6667, 0.3793], ["Ga", 0.3333, 0.1667, 0.3793], ["Ga", 0.5, 0.5, 0.3793], ["Ga", 0.6667, 0.8333, 0.3793], ["Ga", 0.5, 0.0, 0.3793], ["Ga", 0.6667, 0.3333, 0.3793], ["Ga", 0.8333, 0.6667, 0.3793], ["Ga", 0.8333, 0.1667, 0.3793], ["N", 0.1667, 0.6667, 0.3656], ["N", 0.3333, 1.0, 0.3656], ["N", 0.1667, 0.1667, 0.3656], ["N", 0.3333, 0.5, 0.3656], ["N", 0.5, 0.8333, 0.3656], ["N", 0.5, 0.3333, 0.3656], ["N", 0.6667, 0.6667, 0.3656], ["N", 0.8333, 1.0, 0.3656], ["N", 0.6667, 0.1667, 0.3656], ["N", 0.8333, 0.5, 0.3656], ["N", 0.0, 0.8333, 0.3656], ["N", 1.0, 0.3333, 0.3656], ["H", 0.3333, 1.0, 0.3437], ["H", 0.1667, 0.1667, 0.3437], ["H", 0.3333, 0.5, 0.3437], ["H", 0.5, 0.8333, 0.3437], ["H", 0.6667, 0.6667, 0.3437], ["H", 0.6667, 0.1667, 0.3437], ["H", 0.8333, 0.5, 0.3437], ["H", 0.0, 0.8333, 0.3437], ["H", 1.0, 0.3333, 0.3437], ["Ga", 0.0041, 0.5001, 0.0004], ["Ga", 0.1743, 0.8367, 0.997], ["Ga", 0.9995, 0.002, 0.9992], ["Ga", 0.1748, 0.3353, 0.997], ["Ga", 0.3355, 0.6667, 0.998], ["Ga", 0.334, 0.1723, 0.0025], ["Ga", 0.5089, 0.5059, 0.0025], ["Ga", 0.6702, 0.8396, 0.0041], ["Ga", 0.5025, 0.0114, 0.9992], ["Ga", 0.6735, 0.3372, 0.0003], ["Ga", 0.8417, 0.6706, 0.0028], ["Ga", 0.8351, 0.1665, 0.0005], ["N", 0.1702, 0.6683, 0.013], ["N", 0.3362, 0.0049, 0.0141], ["N", 0.1661, 0.1704, 0.0142], ["N", 0.338, 0.5022, 0.0133], ["N", 0.4985, 0.839, 0.0122], ["N", 0.5063, 0.3376, 0.0137], ["N", 0.6738, 0.6715, 0.0155], ["N", 0.8371, 0.0044, 0.0156], ["N", 0.67, 0.1695, 0.0143], ["N", 0.8397, 0.5028, 0.0145], ["N", 0.0088, 0.8388, 0.0129], ["N", 0.0059, 0.3332, 0.0123], ["Ga", 0.1673, 0.6676, 0.055], ["Ga", 0.3334, 0.9997, 0.0556], ["Ga", 0.166, 0.1675, 0.0557], ["Ga", 0.3328, 0.4999, 0.0554], ["Ga", 0.4984, 0.8341, 0.0553], ["Ga", 0.5011, 0.3336, 0.056], ["Ga", 0.6677, 0.667, 0.0569], ["Ga", 0.8349, 0.0014, 0.0566], ["Ga", 0.6668, 0.1665, 0.0558], ["Ga", 0.8343, 0.4999, 0.0562], ["Ga", 0.0026, 0.8352, 0.0553], ["Ga", 0.0013, 0.3331, 0.0551], ["N", 0.0, 0.5, 0.0695], ["N", 0.1667, 0.8333, 0.0695], ["N", 0.0, 0.0, 0.0695], ["N", 0.1667, 0.3333, 0.0695], ["N", 0.3333, 0.6667, 0.0695], ["N", 0.3333, 0.1667, 0.0695], ["N", 0.5, 0.5, 0.0695], ["N", 0.6667, 0.8333, 0.0695], ["N", 0.5, 0.0, 0.0695], ["N", 0.6667, 0.3333, 0.0695], ["N", 0.8333, 0.6667, 0.0695], ["N", 0.8333, 0.1667, 0.0695], ["Ga", 0.0, 0.5, 0.1115], ["Ga", 0.1667, 0.8333, 0.1115], ["Ga", 0.0, 0.0, 0.1115], ["Ga", 0.1667, 0.3333, 0.1115], ["Ga", 0.3333, 0.6667, 0.1115], ["Ga", 0.3333, 0.1667, 0.1115], ["Ga", 0.5, 0.5, 0.1115], ["Ga", 0.6667, 0.8333, 0.1115], ["Ga", 0.5, 0.0, 0.1115], ["Ga", 0.6667, 0.3333, 0.1115], ["Ga", 0.8333, 0.6667, 0.1115], ["Ga", 0.8333, 0.1667, 0.1115], ["N", 0.1667, 0.6667, 0.1253], ["N", 0.3333, 1.0, 0.1253], ["N", 0.1667, 0.1667, 0.1253], ["N", 0.3333, 0.5, 0.1253], ["N", 0.5, 0.8333, 0.1253], ["N", 0.5, 0.3333, 0.1253], ["N", 0.6667, 0.6667, 0.1253], ["N", 0.8333, 1.0, 0.1253], ["N", 0.6667, 0.1667, 0.1253], ["N", 0.8333, 0.5, 0.1253], ["N", 0.0, 0.8333, 0.1253], ["N", 1.0, 0.3333, 0.1253], ["Ga", 0.1667, 0.6667, 0.1673], ["Ga", 0.3333, 1.0, 0.1673], ["Ga", 0.1667, 0.1667, 0.1673], ["Ga", 0.3333, 0.5, 0.1673], ["Ga", 0.5, 0.8333, 0.1673], ["Ga", 0.5, 0.3333, 0.1673], ["Ga", 0.6667, 0.6667, 0.1673], ["Ga", 0.8333, 1.0, 0.1673], ["Ga", 0.6667, 0.1667, 0.1673], ["Ga", 0.8333, 0.5, 0.1673], ["Ga", 0.0, 0.8333, 0.1673], ["Ga", 1.0, 0.3333, 0.1673], ["N", 0.0, 0.5, 0.181], ["N", 0.1667, 0.8333, 0.181], ["N", 0.0, 0.0, 0.181], ["N", 0.1667, 0.3333, 0.181], ["N", 0.3333, 0.6667, 0.181], ["N", 0.3333, 0.1667, 0.181], ["N", 0.5, 0.5, 0.181], ["N", 0.6667, 0.8333, 0.181], ["N", 0.5, 0.0, 0.181], ["N", 0.6667, 0.3333, 0.181], ["N", 0.8333, 0.6667, 0.181], ["N", 0.8333, 0.1667, 0.181], ["Ga", 0.0, 0.5, 0.223], ["Ga", 0.1667, 0.8333, 0.223], ["Ga", 0.0, 0.0, 0.223], ["Ga", 0.1667, 0.3333, 0.223], ["Ga", 0.3333, 0.6667, 0.223], ["Ga", 0.3333, 0.1667, 0.223], ["Ga", 0.5, 0.5, 0.223], ["Ga", 0.6667, 0.8333, 0.223], ["Ga", 0.5, 0.0, 0.223], ["Ga", 0.6667, 0.3333, 0.223], ["Ga", 0.8333, 0.6667, 0.223], ["Ga", 0.8333, 0.1667, 0.223], ["N", 0.1667, 0.6667, 0.2368], ["N", 0.3333, 1.0, 0.2368], ["N", 0.1667, 0.1667, 0.2368], ["N", 0.3333, 0.5, 0.2368], ["N", 0.5, 0.8333, 0.2368], ["N", 0.5, 0.3333, 0.2368], ["N", 0.6667, 0.6667, 0.2368], ["N", 0.8333, 1.0, 0.2368], ["N", 0.6667, 0.1667, 0.2368], ["N", 0.8333, 0.5, 0.2368], ["N", 0.0, 0.8333, 0.2368], ["N", 1.0, 0.3333, 0.2368], ["H", 0.3333, 1.0, 0.2587], ["H", 0.1667, 0.1667, 0.2587], ["H", 0.3333, 0.5, 0.2587], ["H", 0.5, 0.8333, 0.2587], ["H", 0.6667, 0.6667, 0.2587], ["H", 0.6667, 0.1667, 0.2587], ["H", 0.8333, 0.5, 0.2587], ["H", 0.0, 0.8333, 0.2587], ["H", 1.0, 0.3333, 0.2587], ["O", 0.5313, 0.1572, 0.726], ["O", 0.9815, 0.255, 0.796], ["O", 0.2306, 0.9008, 0.7914], ["Zr", 0.4906, 0.7591, 0.7592], ["O", 0.0266, 0.6572, 0.7436], ["Zr", 0.6969, 0.3567, 0.8803], ["N", 0.1416, 0.4587, 0.8489], ["O", 0.7053, 0.2784, 0.8389], ["Zr", 0.3692, 0.0482, 0.7656], ["O", 0.1222, 0.8193, 0.8687], ["Al", 0.6726, 0.579, 0.7328], ["O", 0.3113, 0.1675, 0.963], ["N", 0.5153, 0.2034, 0.7919], ["O", 0.6969, 0.6621, 0.8556], ["O", 0.1905, 0.2301, 0.8745], ["O", 0.0058, 0.4879, 0.9599], ["O", 0.178, 0.8158, 0.6481], ["Zr", 0.139, 0.148, 0.9362], ["N", 0.9983, 0.0224, 0.6456], ["Al", 0.0034, 0.6633, 0.6586], ["Zr", 0.4251, 0.3636, 0.7738], ["Zr", 0.1522, 0.1428, 0.7246], ["Al", 0.5098, 0.9665, 0.8901], ["Al", 0.9947, 0.1889, 0.6588], ["O", 0.7896, 0.8928, 0.6903], ["O", 0.7719, 0.8884, 0.8159], ["O", 0.9706, 0.1097, 0.9084], ["Zr", 0.8021, 0.9865, 0.9342], ["Al", 0.6155, 0.8847, 0.8254], ["Al", 0.8603, 0.8164, 0.8367], ["O", 0.1396, 0.3491, 0.644], ["Zr", 0.852, 0.5181, 0.935], ["O", 0.5941, 0.4688, 0.8067], ["O", 0.5166, 0.5903, 0.7416], ["N", 0.4914, 0.4891, 0.6397], ["Zr", 0.9282, 0.3459, 0.8325], ["O", 0.5341, 0.5404, 0.9621], ["N", 0.2056, 0.3572, 0.9529], ["O", 0.9792, 0.7808, 0.8169], ["O", 0.72, 0.7723, 0.9162], ["O", 0.5185, 0.1366, 0.8801], ["Al", 0.8354, 0.8473, 0.6571], ["N", 0.3485, 0.1403, 0.6406], ["N", 0.2253, 0.8571, 0.9578], ["O", 0.6844, 0.8316, 0.9651], ["N", 0.9811, 0.0168, 0.9595], ["O", 0.1151, 0.5541, 0.6865], ["Zr", 0.1812, 0.0333, 0.6656], ["Al", 0.3182, 0.7822, 0.94], ["O", 0.803, 0.3714, 0.6983], ["O", 0.8278, 0.7481, 0.7324], ["Zr", 0.1049, 0.619, 0.8722], ["O", 0.4522, 0.9166, 0.7495], ["N", 0.1074, 0.9481, 0.7079], ["Zr", 0.536, 0.1067, 0.8282], ["N", 0.175, 0.6937, 0.8281], ["O", 0.507, 0.0686, 0.9582], ["O", 0.4647, 0.8578, 0.687], ["Al", 0.1657, 0.862, 0.8305], ["O", 0.4835, 0.7529, 0.803], ["O", 0.7283, 0.0861, 0.7052], ["Zr", 0.2879, 0.5882, 0.8174], ["Al", 0.694, 0.3916, 0.7902], ["N", 0.9566, 0.0869, 0.7451], ["Al", 0.6107, 0.0563, 0.7341], ["N", 0.7116, 0.5144, 0.9057], ["N", 0.8819, 0.4615, 0.799], ["O", 0.2641, 0.3735, 0.7345], ["O", 0.9494, 0.4986, 0.6416], ["O", 0.777, 0.3108, 0.914], ["O", 0.3164, 0.0383, 0.8403], ["Al", 0.8109, 0.3395, 0.6598], ["O", 0.9066, 0.474, 0.8655], ["O", 0.4522, 0.5384, 0.9064], ["Zr", 0.1337, 0.3812, 0.7669], ["Al", 0.3516, 0.8224, 0.657], ["Zr", 0.4796, 0.3309, 0.6616], ["Al", 0.8965, 0.204, 0.7233], ["Al", 0.8229, 0.9092, 0.7278], ["O", 0.017, 0.2117, 0.6956], ["N", 0.3031, 0.4265, 0.7936], ["O", 0.6605, 0.3316, 0.6437], ["O", 0.8829, 0.7205, 0.6433], ["O", 0.6474, 0.0357, 0.8054], ["N", 0.3238, 0.6378, 0.9562], ["Zr", 0.3343, 0.1529, 0.874], ["Al", 0.6829, 0.182, 0.9423], ["O", 0.1657, 0.5027, 0.9052], ["N", 0.5643, 0.4403, 0.7023], ["N", 0.2839, 0.1688, 0.7581], ["N", 0.3366, 0.837, 0.9034], ["O", 0.4205, 0.5546, 0.8473], ["Zr", 0.0404, 0.6494, 0.7898], ["Al", 0.995, 0.7698, 0.7211], ["O", 0.1921, 0.5819, 0.7769], ["O", 0.7074, 0.3415, 0.9617], ["O", 0.3766, 0.5487, 0.6853], ["O", 0.496, 0.9694, 0.6397], ["Al", 0.17, 0.852, 0.906], ["N", 0.6666, 0.4384, 0.7538], ["Al", 0.3374, 0.0395, 0.9468], ["O", 0.4967, 0.357, 0.863], ["Al", 0.4128, 0.4658, 0.7126], ["O", 0.0007, 0.3857, 0.7346], ["N", 0.3317, 0.6593, 0.6415], ["O", 0.9622, 0.9515, 0.8597], ["Al", 0.4869, 0.6408, 0.6538], ["O", 0.5435, 0.9273, 0.8547], ["O", 0.7972, 0.137, 0.9611], ["Al", 0.55, 0.5079, 0.8395], ["Al", 0.6933, 0.6896, 0.9506], ["Zr", 0.6519, 0.9729, 0.6687], ["O", 0.0352, 0.6686, 0.9134], ["Zr", 0.8233, 0.0609, 0.7815], ["Al", 0.6443, 0.625, 0.8936], ["O", 0.8991, 0.1781, 0.8533], ["N", 0.2457, 0.0484, 0.9123], ["O", 0.6486, 0.0264, 0.9158], ["O", 0.9475, 0.6457, 0.6936], ["Al", 0.1446, 0.4842, 0.9432], ["Al", 0.9912, 0.1105, 0.8706], ["Al", 0.989, 0.519, 0.7139], ["Zr", 0.2702, 0.441, 0.8774], ["N", 0.658, 0.8084, 0.6434], ["Al", 0.6433, 0.3373, 0.7205], ["O", 0.763, 0.1672, 0.7548], ["Al", 0.2163, 0.5087, 0.666], ["Al", 0.3879, 0.517, 0.9431], ["N", 0.8255, 0.1812, 0.6472], ["O", 0.2801, 0.2217, 0.6874], ["O", 0.8236, 0.6539, 0.9623], ["N", 0.6827, 0.8867, 0.7524]]}, "structure_after_r2scan": {"lattice_angstrom": [[9.567, 5.524, 0.0], [-9.567, 5.524, 0.0], [0.0, 0.0, 46.579]], "sites_fractional": [["Ga", 0.9897, 0.4951, 0.6018], ["Ga", 0.1668, 0.8321, 0.6017], ["Ga", 0.999, 0.0059, 0.6039], ["Ga", 0.1654, 0.3374, 0.6031], ["Ga", 0.3289, 0.6621, 0.6014], ["Ga", 0.3318, 0.1616, 0.6019], ["Ga", 0.4974, 0.4954, 0.6003], ["Ga", 0.6596, 0.8278, 0.6025], ["Ga", 0.4977, 0.997, 0.601], ["Ga", 0.6604, 0.3312, 0.6025], ["Ga", 0.8329, 0.6706, 0.6028], ["Ga", 0.8259, 0.1653, 0.6052], ["N", 0.1587, 0.6624, 0.5891], ["N", 0.33, 0.9935, 0.5876], ["N", 0.1656, 0.1699, 0.5894], ["N", 0.329, 0.4971, 0.5874], ["N", 0.4962, 0.8292, 0.5874], ["N", 0.4969, 0.3282, 0.5873], ["N", 0.6674, 0.666, 0.588], ["N", 0.8287, 0.9998, 0.5897], ["N", 0.6637, 0.1665, 0.5889], ["N", 0.8265, 0.5009, 0.5887], ["N", 0.0023, 0.8382, 0.5896], ["N", 0.9944, 0.3311, 0.5894], ["Ga", 0.1658, 0.6662, 0.5466], ["Ga", 0.3331, 0.9992, 0.5461], ["Ga", 0.1665, 0.1675, 0.5472], ["Ga", 0.3323, 0.4992, 0.5462], ["Ga", 0.5001, 0.8328, 0.5463], ["Ga", 0.5, 0.3326, 0.5462], ["Ga", 0.6673, 0.6671, 0.5465], ["Ga", 0.8326, 0.0004, 0.5475], ["Ga", 0.667, 0.1669, 0.5469], ["Ga", 0.8319, 0.5003, 0.5467], ["Ga", 0.0005, 0.8345, 0.547], ["Ga", 0.9991, 0.3324, 0.5472], ["N", 0.0, 0.5, 0.5329], ["N", 0.1667, 0.8333, 0.5329], ["N", 0.0, 0.0, 0.5329], ["N", 0.1667, 0.3333, 0.5329], ["N", 0.3333, 0.6667, 0.5329], ["N", 0.3333, 0.1667, 0.5329], ["N", 0.5, 0.5, 0.5329], ["N", 0.6667, 0.8333, 0.5329], ["N", 0.5, 0.0, 0.5329], ["N", 0.6667, 0.3333, 0.5329], ["N", 0.8333, 0.6667, 0.5329], ["N", 0.8333, 0.1667, 0.5329], ["Ga", 0.0, 0.5, 0.4908], ["Ga", 0.1667, 0.8333, 0.4908], ["Ga", 0.0, 0.0, 0.4908], ["Ga", 0.1667, 0.3333, 0.4908], ["Ga", 0.3333, 0.6667, 0.4908], ["Ga", 0.3333, 0.1667, 0.4908], ["Ga", 0.5, 0.5, 0.4908], ["Ga", 0.6667, 0.8333, 0.4908], ["Ga", 0.5, 0.0, 0.4908], ["Ga", 0.6667, 0.3333, 0.4908], ["Ga", 0.8333, 0.6667, 0.4908], ["Ga", 0.8333, 0.1667, 0.4908], ["N", 0.1667, 0.6667, 0.4771], ["N", 0.3333, 1.0, 0.4771], ["N", 0.1667, 0.1667, 0.4771], ["N", 0.3333, 0.5, 0.4771], ["N", 0.5, 0.8333, 0.4771], ["N", 0.5, 0.3333, 0.4771], ["N", 0.6667, 0.6667, 0.4771], ["N", 0.8333, 1.0, 0.4771], ["N", 0.6667, 0.1667, 0.4771], ["N", 0.8333, 0.5, 0.4771], ["N", 0.0, 0.8333, 0.4771], ["N", 1.0, 0.3333, 0.4771], ["Ga", 0.1667, 0.6667, 0.4351], ["Ga", 0.3333, 1.0, 0.4351], ["Ga", 0.1667, 0.1667, 0.4351], ["Ga", 0.3333, 0.5, 0.4351], ["Ga", 0.5, 0.8333, 0.4351], ["Ga", 0.5, 0.3333, 0.4351], ["Ga", 0.6667, 0.6667, 0.4351], ["Ga", 0.8333, 1.0, 0.4351], ["Ga", 0.6667, 0.1667, 0.4351], ["Ga", 0.8333, 0.5, 0.4351], ["Ga", 0.0, 0.8333, 0.4351], ["Ga", 1.0, 0.3333, 0.4351], ["N", 0.0, 0.5, 0.4213], ["N", 0.1667, 0.8333, 0.4213], ["N", 0.0, 0.0, 0.4213], ["N", 0.1667, 0.3333, 0.4213], ["N", 0.3333, 0.6667, 0.4213], ["N", 0.3333, 0.1667, 0.4213], ["N", 0.5, 0.5, 0.4213], ["N", 0.6667, 0.8333, 0.4213], ["N", 0.5, 0.0, 0.4213], ["N", 0.6667, 0.3333, 0.4213], ["N", 0.8333, 0.6667, 0.4213], ["N", 0.8333, 0.1667, 0.4213], ["Ga", 0.0, 0.5, 0.3793], ["Ga", 0.1667, 0.8333, 0.3793], ["Ga", 0.0, 0.0, 0.3793], ["Ga", 0.1667, 0.3333, 0.3793], ["Ga", 0.3333, 0.6667, 0.3793], ["Ga", 0.3333, 0.1667, 0.3793], ["Ga", 0.5, 0.5, 0.3793], ["Ga", 0.6667, 0.8333, 0.3793], ["Ga", 0.5, 0.0, 0.3793], ["Ga", 0.6667, 0.3333, 0.3793], ["Ga", 0.8333, 0.6667, 0.3793], ["Ga", 0.8333, 0.1667, 0.3793], ["N", 0.1667, 0.6667, 0.3656], ["N", 0.3333, 1.0, 0.3656], ["N", 0.1667, 0.1667, 0.3656], ["N", 0.3333, 0.5, 0.3656], ["N", 0.5, 0.8333, 0.3656], ["N", 0.5, 0.3333, 0.3656], ["N", 0.6667, 0.6667, 0.3656], ["N", 0.8333, 1.0, 0.3656], ["N", 0.6667, 0.1667, 0.3656], ["N", 0.8333, 0.5, 0.3656], ["N", 0.0, 0.8333, 0.3656], ["N", 1.0, 0.3333, 0.3656], ["H", 0.3333, 1.0, 0.3437], ["H", 0.1667, 0.1667, 0.3437], ["H", 0.3333, 0.5, 0.3437], ["H", 0.5, 0.8333, 0.3437], ["H", 0.6667, 0.6667, 0.3437], ["H", 0.6667, 0.1667, 0.3437], ["H", 0.8333, 0.5, 0.3437], ["H", 0.0, 0.8333, 0.3437], ["H", 1.0, 0.3333, 0.3437], ["Ga", 0.003, 0.4978, 0.0004], ["Ga", 0.1739, 0.8345, 0.9972], ["Ga", 0.9989, 0.0002, 0.999], ["Ga", 0.1744, 0.3335, 0.9968], ["Ga", 0.3337, 0.6636, 0.9979], ["Ga", 0.3327, 0.1698, 0.0022], ["Ga", 0.5077, 0.5041, 0.0024], ["Ga", 0.6693, 0.8372, 0.0038], ["Ga", 0.5014, 0.0097, 0.9991], ["Ga", 0.6726, 0.3351, 0.0003], ["Ga", 0.8407, 0.6685, 0.0025], ["Ga", 0.834, 0.1644, 0.0004], ["N", 0.1692, 0.6657, 0.0132], ["N", 0.3358, 0.0036, 0.0143], ["N", 0.1655, 0.1687, 0.0141], ["N", 0.3373, 0.5002, 0.0134], ["N", 0.4977, 0.8368, 0.0121], ["N", 0.5052, 0.3357, 0.0136], ["N", 0.673, 0.6695, 0.0155], ["N", 0.836, 0.0023, 0.0154], ["N", 0.6693, 0.1676, 0.0144], ["N", 0.839, 0.501, 0.0145], ["N", 0.0077, 0.8368, 0.0129], ["N", 0.0052, 0.331, 0.0123], ["Ga", 0.1672, 0.6672, 0.055], ["Ga", 0.3334, 0.9998, 0.0556], ["Ga", 0.1658, 0.1675, 0.0555], ["Ga", 0.3326, 0.4997, 0.0554], ["Ga", 0.4982, 0.8339, 0.0551], ["Ga", 0.5009, 0.3334, 0.0559], ["Ga", 0.6677, 0.6669, 0.0568], ["Ga", 0.8348, 0.0012, 0.0564], ["Ga", 0.6667, 0.1662, 0.0558], ["Ga", 0.8344, 0.4999, 0.0561], ["Ga", 0.0024, 0.835, 0.0551], ["Ga", 0.0013, 0.3328, 0.0549], ["N", 0.0, 0.5, 0.0695], ["N", 0.1667, 0.8333, 0.0695], ["N", 0.0, 0.0, 0.0695], ["N", 0.1667, 0.3333, 0.0695], ["N", 0.3333, 0.6667, 0.0695], ["N", 0.3333, 0.1667, 0.0695], ["N", 0.5, 0.5, 0.0695], ["N", 0.6667, 0.8333, 0.0695], ["N", 0.5, 0.0, 0.0695], ["N", 0.6667, 0.3333, 0.0695], ["N", 0.8333, 0.6667, 0.0695], ["N", 0.8333, 0.1667, 0.0695], ["Ga", 0.0, 0.5, 0.1115], ["Ga", 0.1667, 0.8333, 0.1115], ["Ga", 0.0, 0.0, 0.1115], ["Ga", 0.1667, 0.3333, 0.1115], ["Ga", 0.3333, 0.6667, 0.1115], ["Ga", 0.3333, 0.1667, 0.1115], ["Ga", 0.5, 0.5, 0.1115], ["Ga", 0.6667, 0.8333, 0.1115], ["Ga", 0.5, 0.0, 0.1115], ["Ga", 0.6667, 0.3333, 0.1115], ["Ga", 0.8333, 0.6667, 0.1115], ["Ga", 0.8333, 0.1667, 0.1115], ["N", 0.1667, 0.6667, 0.1253], ["N", 0.3333, 1.0, 0.1253], ["N", 0.1667, 0.1667, 0.1253], ["N", 0.3333, 0.5, 0.1253], ["N", 0.5, 0.8333, 0.1253], ["N", 0.5, 0.3333, 0.1253], ["N", 0.6667, 0.6667, 0.1253], ["N", 0.8333, 1.0, 0.1253], ["N", 0.6667, 0.1667, 0.1253], ["N", 0.8333, 0.5, 0.1253], ["N", 0.0, 0.8333, 0.1253], ["N", 1.0, 0.3333, 0.1253], ["Ga", 0.1667, 0.6667, 0.1673], ["Ga", 0.3333, 1.0, 0.1673], ["Ga", 0.1667, 0.1667, 0.1673], ["Ga", 0.3333, 0.5, 0.1673], ["Ga", 0.5, 0.8333, 0.1673], ["Ga", 0.5, 0.3333, 0.1673], ["Ga", 0.6667, 0.6667, 0.1673], ["Ga", 0.8333, 1.0, 0.1673], ["Ga", 0.6667, 0.1667, 0.1673], ["Ga", 0.8333, 0.5, 0.1673], ["Ga", 0.0, 0.8333, 0.1673], ["Ga", 1.0, 0.3333, 0.1673], ["N", 0.0, 0.5, 0.181], ["N", 0.1667, 0.8333, 0.181], ["N", 0.0, 0.0, 0.181], ["N", 0.1667, 0.3333, 0.181], ["N", 0.3333, 0.6667, 0.181], ["N", 0.3333, 0.1667, 0.181], ["N", 0.5, 0.5, 0.181], ["N", 0.6667, 0.8333, 0.181], ["N", 0.5, 0.0, 0.181], ["N", 0.6667, 0.3333, 0.181], ["N", 0.8333, 0.6667, 0.181], ["N", 0.8333, 0.1667, 0.181], ["Ga", 0.0, 0.5, 0.223], ["Ga", 0.1667, 0.8333, 0.223], ["Ga", 0.0, 0.0, 0.223], ["Ga", 0.1667, 0.3333, 0.223], ["Ga", 0.3333, 0.6667, 0.223], ["Ga", 0.3333, 0.1667, 0.223], ["Ga", 0.5, 0.5, 0.223], ["Ga", 0.6667, 0.8333, 0.223], ["Ga", 0.5, 0.0, 0.223], ["Ga", 0.6667, 0.3333, 0.223], ["Ga", 0.8333, 0.6667, 0.223], ["Ga", 0.8333, 0.1667, 0.223], ["N", 0.1667, 0.6667, 0.2368], ["N", 0.3333, 1.0, 0.2368], ["N", 0.1667, 0.1667, 0.2368], ["N", 0.3333, 0.5, 0.2368], ["N", 0.5, 0.8333, 0.2368], ["N", 0.5, 0.3333, 0.2368], ["N", 0.6667, 0.6667, 0.2368], ["N", 0.8333, 1.0, 0.2368], ["N", 0.6667, 0.1667, 0.2368], ["N", 0.8333, 0.5, 0.2368], ["N", 0.0, 0.8333, 0.2368], ["N", 1.0, 0.3333, 0.2368], ["H", 0.3333, 1.0, 0.2587], ["H", 0.1667, 0.1667, 0.2587], ["H", 0.3333, 0.5, 0.2587], ["H", 0.5, 0.8333, 0.2587], ["H", 0.6667, 0.6667, 0.2587], ["H", 0.6667, 0.1667, 0.2587], ["H", 0.8333, 0.5, 0.2587], ["H", 0.0, 0.8333, 0.2587], ["H", 1.0, 0.3333, 0.2587], ["O", 0.527, 0.1516, 0.7264], ["O", 0.9787, 0.2486, 0.796], ["O", 0.2297, 0.8932, 0.7917], ["Zr", 0.488, 0.7523, 0.7597], ["O", 0.0219, 0.6491, 0.7436], ["Zr", 0.6915, 0.3501, 0.8802], ["N", 0.137, 0.4506, 0.8491], ["O", 0.7, 0.2692, 0.8394], ["Zr", 0.3638, 0.0402, 0.7655], ["O", 0.1185, 0.8117, 0.8686], ["Al", 0.6674, 0.5728, 0.7331], ["O", 0.3075, 0.1618, 0.963], ["N", 0.5103, 0.1961, 0.7918], ["O", 0.6927, 0.6554, 0.8554], ["O", 0.1862, 0.2228, 0.8748], ["O", 0.0046, 0.4834, 0.9601], ["O", 0.1743, 0.8107, 0.6477], ["Zr", 0.1367, 0.1432, 0.9357], ["N", 0.9941, 0.0184, 0.6458], ["Al", 0.9998, 0.6589, 0.6587], ["Zr", 0.4193, 0.3553, 0.774], ["Zr", 0.1469, 0.1354, 0.7253], ["Al", 0.5073, 0.9621, 0.8903], ["Al", 0.9902, 0.1848, 0.6591], ["O", 0.7853, 0.8878, 0.6907], ["O", 0.7681, 0.8822, 0.8162], ["O", 0.9661, 0.1023, 0.9082], ["Zr", 0.7983, 0.9808, 0.934], ["Al", 0.6121, 0.8786, 0.8258], ["Al", 0.8573, 0.8103, 0.8365], ["O", 0.1358, 0.3443, 0.644], ["Zr", 0.8501, 0.5129, 0.9346], ["O", 0.5879, 0.4608, 0.8066], ["O", 0.5111, 0.5837, 0.7414], ["N", 0.4889, 0.4859, 0.6398], ["Zr", 0.9222, 0.3379, 0.8326], ["O", 0.5322, 0.5369, 0.9622], ["N", 0.2045, 0.3526, 0.9534], ["O", 0.9753, 0.774, 0.8168], ["O", 0.7184, 0.7678, 0.9159], ["O", 0.5135, 0.1308, 0.8812], ["Al", 0.8318, 0.8429, 0.6576], ["N", 0.3454, 0.1372, 0.6409], ["N", 0.2247, 0.8532, 0.9583], ["O", 0.6839, 0.8261, 0.9651], ["N", 0.98, 0.0125, 0.9593], ["O", 0.11, 0.5476, 0.6866], ["Zr", 0.1775, 0.0311, 0.666], ["Al", 0.3128, 0.7754, 0.94], ["O", 0.798, 0.3658, 0.6982], ["O", 0.824, 0.7413, 0.7325], ["Zr", 0.0997, 0.6115, 0.8724], ["O", 0.4489, 0.9091, 0.7496], ["N", 0.1051, 0.9417, 0.7078], ["Zr", 0.5319, 0.0997, 0.8277], ["N", 0.1674, 0.6833, 0.8285], ["O", 0.506, 0.0672, 0.9585], ["O", 0.4606, 0.8517, 0.6871], ["Al", 0.1622, 0.8537, 0.8303], ["O", 0.4791, 0.747, 0.8036], ["O", 0.7232, 0.0805, 0.7055], ["Zr", 0.2837, 0.5816, 0.8175], ["Al", 0.6895, 0.3855, 0.7899], ["N", 0.9509, 0.0782, 0.745], ["Al", 0.6066, 0.0508, 0.7347], ["N", 0.7078, 0.509, 0.9062], ["N", 0.8763, 0.4531, 0.7995], ["O", 0.2603, 0.3642, 0.7348], ["O", 0.946, 0.4946, 0.6415], ["O", 0.7725, 0.3061, 0.914], ["O", 0.3128, 0.0296, 0.8403], ["Al", 0.8074, 0.3356, 0.66], ["O", 0.9019, 0.4656, 0.866], ["O", 0.4498, 0.5346, 0.9065], ["Zr", 0.1289, 0.3743, 0.7669], ["Al", 0.3479, 0.8175, 0.6571], ["Zr", 0.4779, 0.3283, 0.6616], ["Al", 0.8916, 0.197, 0.7236], ["Al", 0.8182, 0.9016, 0.7282], ["O", 0.0115, 0.2062, 0.6957], ["N", 0.3012, 0.4225, 0.7932], ["O", 0.6576, 0.3282, 0.6435], ["O", 0.8796, 0.7166, 0.6434], ["O", 0.6434, 0.0282, 0.8055], ["N", 0.3205, 0.6323, 0.9564], ["Zr", 0.3304, 0.1451, 0.8738], ["Al", 0.6813, 0.1781, 0.9423], ["O", 0.1637, 0.4974, 0.9055], ["N", 0.558, 0.4328, 0.7024], ["N", 0.2748, 0.159, 0.7591], ["N", 0.3339, 0.8338, 0.9037], ["O", 0.4158, 0.5475, 0.8474], ["Zr", 0.0339, 0.6403, 0.79], ["Al", 0.9915, 0.7634, 0.7213], ["O", 0.1826, 0.5715, 0.7778], ["O", 0.7072, 0.3377, 0.962], ["O", 0.3714, 0.5423, 0.6854], ["O", 0.492, 0.9652, 0.6399], ["Al", 0.1672, 0.8472, 0.9055], ["N", 0.6633, 0.4327, 0.7537], ["Al", 0.3351, 0.0346, 0.9467], ["O", 0.4929, 0.351, 0.8631], ["Al", 0.4071, 0.4582, 0.7126], ["O", 0.9954, 0.3788, 0.7348], ["N", 0.3283, 0.6543, 0.6417], ["O", 0.9605, 0.945, 0.8595], ["Al", 0.4836, 0.6365, 0.6543], ["O", 0.541, 0.9216, 0.8551], ["O", 0.7949, 0.1323, 0.9612], ["Al", 0.5452, 0.5013, 0.8393], ["Al", 0.692, 0.6841, 0.9501], ["Zr", 0.6481, 0.9675, 0.6692], ["O", 0.0337, 0.6641, 0.9137], ["Zr", 0.8205, 0.0546, 0.7819], ["Al", 0.6408, 0.6195, 0.8933], ["O", 0.8944, 0.1691, 0.8531], ["N", 0.2422, 0.0427, 0.9124], ["O", 0.6463, 0.022, 0.9161], ["O", 0.9439, 0.6408, 0.6936], ["Al", 0.142, 0.4779, 0.9433], ["Al", 0.9883, 0.1036, 0.8703], ["Al", 0.9833, 0.5119, 0.7141], ["Zr", 0.2661, 0.4338, 0.8773], ["N", 0.6547, 0.8038, 0.6436], ["Al", 0.6385, 0.3316, 0.7206], ["O", 0.7588, 0.1602, 0.7553], ["Al", 0.2119, 0.5036, 0.6662], ["Al", 0.3862, 0.5131, 0.943], ["N", 0.8209, 0.1765, 0.6472], ["O", 0.2745, 0.2171, 0.6877], ["O", 0.8217, 0.6487, 0.9622], ["N", 0.6798, 0.8792, 0.7532]]}, "definitions": "The barrier for holes is the channel's valence edge less the insulator's, and that for electrons is the insulator's conduction edge less the channel's. By our own rule, the glass's valence edge passes over one filled level for every 20 anions, which in oxides usually puts it 0.2 to 0.7 eV under the highest, and with nitrogen can put it further. Its conduction edge passes over up to as many empty levels that are spread over fewer than ten atoms.", "run_times": ["r²SCAN and HSE06 on the channel's crystal (4 atoms): 11 s on 16 vCPUs (Intel Xeon).", "melt, quench and vibrations of the glass with PET-MAD, 6 runs (119 atoms): 1,091 to 1,161 s each on 4 vCPUs (Intel Xeon).", "r²SCAN relaxation of the glass in the DFT code, 6 runs (119 atoms): 146 to 546 s each on 16 vCPUs (Intel Xeon).", "levels of the glass in the DFT code, once with HSE06 and twice with dielectric-dependent PBE0, 6 runs (119 atoms): 312 to 539 s each on 16 vCPUs (Intel Xeon).", "melt and quench of the insulator on the channel with PET-MAD, 10 runs (300 atoms): 769 to 1,227 s each on 16 vCPUs (AMD EPYC, Intel Xeon).", "r²SCAN relaxation of the stack in the DFT code, 10 runs (390 atoms): 394 to 904 s each on 16 vCPUs (Intel Xeon)."]}